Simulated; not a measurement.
{"formula": "CrMnNiGa", "space_group": "F-43m", "property": "optical response and colour of a metal", "method": {"name": "r²SCAN", "program": "dft", "known_error": "In our tests on 21 metals, its reflectance near 633 nm missed the measured one by 4 percentage points in the median, but by 19 to 28 in copper, TiN and AuAl₂, and in an earlier test by 38 in VN."}, "notes": ["The spectrum is that of independent particles, without local fields or spin–orbit coupling. The free electrons' damping isn't calculated, but taken as 0.1 eV. The transitions between bands are smeared by 0.1 eV, and their lifetimes, which would smooth peaks and dips, are left out.", "A reflectance is a flat surface's at normal incidence, and the colour is that of its mirror reflection in daylight. They and ε are means over polarisations. The film is free-standing and has that mean ε, and the sunlight is AM1.5G. The sphere is far smaller than the wavelength, and a value for a range is a mean over photon energy. The dip is the lowest clear local minimum from 390 to 750 nm, and its place is only rough.", "These are the figures of the magnetic order that is given, and can change much with that order. The plasma energy and colour can be far off if the moments are false.", "The lowest plasmon is taken as the first energy at which ε₁ rises through zero with an ε₂ under 2, or under 5 if that zero is sharp. The strongest peak of energy loss can lie far higher. Over 8 eV ε₁ often grazes zero, so the plasmon can be many eV wide, and another zero could have counted. Its energy hasn't been tested against measurement.", "The remaining notes are on the crystal's structure and ground state.", "r²SCAN puts the magnetic metals Cr, Fe and Co too low in energy beside many of their compounds, so one that has been made can seem unstable, most of all where that element is among its competing phases.", "r²SCAN can give a metal moments that are too large, or that the real one lacks, and can choose the wrong order."], "structure": {"cell": {"a": 5.895}, "sites": [["Cr", "4a", 0, 0, 0], ["Mn", "4c", 0.25, 0.25, 0.25], ["Ni", "4b", 0.5, 0.5, 0.5], ["Ga", "4d", 0.75, 0.75, 0.75]], "relaxed_in": "r²SCAN", "starting_structure": "a calculated one from the Alexandria database"}, "values": {"unscreened_plasma_energy_of_free_electrons_eV": 3.68, "lowest_plasmon_eV": 15.58, "interband_onset_eV": null, "reflectance_percent": {"450 nm": 39, "550 nm": 43, "633 nm": 48, "650 nm": 49}, "permittivity_at_633_nm": {"ε1": 3.8, "ε2": 17}, "dip_in_reflectance": {"wavelength_nm": 430, "reflectance_percent": 36}, "interband_ε2": {"0.5 eV": 29, "0.75 eV": 16, "1 eV": 13, "1.25 eV": 16, "1.5 eV": 25, "2 eV": 16, "3 eV": 11, "5 eV": 7.4}, "colour_CIELAB": {"L*": 73, "a*": 0, "b*": 5, "C*": 5}, "sunlight_absorbed_by_an_opaque_piece_percent": 51, "daylight_through_a_10_nm_film_percent": 28, "absorption_of_a_small_sphere_in_water_um2_per_um3": {"400 to 700 nm": 12, "700 to 1350 nm": 4.7}, "mean_interband_ε2_from_800_to_2500_nm": 18}, "ground_state": {"method": "r²SCAN", "program": "dft", "energy_above_hull_meV_per_atom": 54, "magnetic_order": "ferrimagnetic"}, "notes_on_the_results": {"notes": ["The mean ε₁ first rises through zero at 0.87 eV, but with an ε₂ of 16 that is too damped to count as a plasmon. The lowest zero that is sharp, or has little loss, is the plasmon at 15.58 eV.", "Up to 8 eV, the mean ε₂ of the transitions between bands has local peaks of 27 at 1.6 eV, 22 at 3.6 eV and 8.1 at 6.0 eV. It is already over 1 at 0.3 eV, the lowest energy that is looked at, so no onset is given. A clear window, in which it stays under 1 just above the plasmon, is looked for only where the plasmon lies under 5 eV.", "Between 0.5 and 5 eV, a small sphere of it in water absorbs with its most prominent peak at 2.76 eV, where its cross-section for each volume is 17 μm² per μm³ and ε is 4.4 + 11i. By 5 eV that cross-section has risen further, to 72. The sphere's plasmon needs ε₁ near −3.5 and a small ε₂."]}, "run_times": {"this_property": ["r²SCAN single point with independent-particle optics (4 atoms, 16×16×16 k-mesh, 64 bands, k·p interpolation between the k-points, spin-polarised): 72 s on 4 vCPUs (AMD EPYC)."]}}